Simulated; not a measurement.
{"formula": "V5Fe", "space_group": "Cmmm", "property": "electric field gradients and quadrupole couplings", "method": {"name": "r²SCAN", "program": "dft", "known_error": "In our tests on 74 crystals, none a known magnet or with a U, 83 quadrupole couplings lay typically 10% from the measured ones, but small ones can be far off, and in four salts with nearly degenerate d orbitals Fe's Mössbauer splittings were mostly 1.6 to 3 times too large."}, "notes": ["The gradients are for atoms at rest. Vzz is the tensor's principal value of largest size. A coupling is the size of eQVzz/h, for the isotope's tabulated quadrupole moment Q (Stone, IAEA, INDC(NDS)-0833, 2021). A site's number counts its element's sites in the structure's order.", "The gradients are those of the magnetic state, whose order, uneven filling of the orbitals or slight distortion can give a site a gradient or an asymmetry that the structure's symmetry forbids. Where it makes a site's atoms differ, the largest is given. An NQR line leaves out the hyperfine field of that order, which would split it.", "The remaining notes are on the crystal's structure and ground state.", "r²SCAN puts the magnetic metals Cr, Fe and Co too low in energy beside many of their compounds, so one that has been made can seem unstable, most of all where that element is among its competing phases.", "r²SCAN can give a metal moments that are too large, or that the real one lacks, and can choose the wrong order."], "caution": "Some of these results are doubtful; see the notes after them.", "structure": {"cell": {"a": 4.159, "b": 8.862, "c": 4.116}, "sites": [["V", "2a", 0, 0, 0], ["V", "4i", 0, 0.3356, 0], ["V", "4j", 0, 0.1622, 0.5], ["Fe", "2c", 0.5, 0, 0.5]], "relaxed_in": "r²SCAN", "starting_structure": "a calculated one from the Open Quantum Materials Database"}, "values": {"sites": {"V1": {"Vzz_1e21_V_per_m2": -1.6, "asymmetry": 0.04, "Vzz_axis": "along b", "isotope": "51V", "quadrupole_coupling_size_MHz": 2.01, "highest_NQR_line_MHz": 0.431}, "V2": {"Vzz_1e21_V_per_m2": -0.3, "asymmetry": 0.03, "Vzz_axis": "along b", "isotope": "51V", "quadrupole_coupling_size_MHz": 0.381, "highest_NQR_line_MHz": 0.082}, "V3": {"Vzz_1e21_V_per_m2": 0.78, "asymmetry": 0.58, "Vzz_axis": "along b", "isotope": "51V", "quadrupole_coupling_size_MHz": 0.983, "highest_NQR_line_MHz": 0.203}, "Fe": {"Vzz_1e21_V_per_m2": 1.94, "asymmetry": 0.39}}}, "ground_state": {"method": "r²SCAN", "program": "dft", "energy_above_hull_meV_per_atom": 9, "magnetic_order": "ferrimagnetic"}, "notes_on_the_results": {"notes": ["At V2, a coarser mesh of k-points changes the gradient by 7%.", "By Löwdin's projections, V1's d orbitals hold 4.12 electrons, and dxy + dx²−y² − (dxz + dyz)/2 − dz² is +0.01, with z along the axis of Vzz; V2's d orbitals hold 4.02 electrons, and dxy + dx²−y² − (dxz + dyz)/2 − dz² is −0.01, with z along the axis of Vzz; V3's d orbitals hold 4.02 electrons, and dxy + dx²−y² − (dxz + dyz)/2 − dz² is 0.00, with z along the axis of Vzz. These counts move charge from anions to cations, so they compare only between sites with like neighbours, and to about 0.03 electron. A positive imbalance makes Vzz more positive, but uneven p orbitals, which aren't counted, often outweigh it.", "At Fe, a coarser mesh of k-points may change the gradient by up to a quarter, or by 0.04 × 10²¹ V/m² where it is small."]}, "run_times": {"this_property": ["r²SCAN single point with electric field gradients, 2 runs (6 atoms, spin-polarised): 62 s (2,352 k-points) and 2.5 min (5,400 k-points) on 16 vCPUs (AMD EPYC).", "r²SCAN single point (6 atoms, 1,152 k-points, spin-polarised): 2.7 min on 4 vCPUs (AMD EPYC).", "Together these used 66 vCPU-minutes."]}}